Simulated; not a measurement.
{"formula": "CeCu2Sn2", "space_group": "P4/nmm", "property": "a calculation that gave no result", "of": {"calculation": "magnetocrystalline anisotropy", "settings": {"functional": "r2SCAN", "self-consistent": false}}, "method": {"name": "magnetocrystalline anisotropy, for the crystal as relaxed in r²SCAN", "program": "dft"}, "notes": ["The remaining notes are on the crystal's structure and ground state.", "r²SCAN leaves the 4f electron of trivalent Ce at the Fermi level, which can make an insulator a metal. A partly filled 4f shell has several states in r²SCAN, and a calculation can end in one that is up to 0.1 eV per atom above the lowest.", "r²SCAN can give a metal moments that are too large, or that the real one lacks, and can choose the wrong order."], "caution": "The crystal's structure or ground state is in some doubt; see the notes after the results.", "structure": {"origin_choice": 2, "cell": {"a": 4.487, "c": 10.491}, "sites": [["Ce", "2c", 0.25, 0.25, 0.2391], ["Cu", "2a", 0.75, 0.25, 0], ["Cu", "2c", 0.25, 0.25, 0.6335], ["Sn", "2b", 0.75, 0.25, 0.5], ["Sn", "2c", 0.25, 0.25, 0.8744]], "relaxed_in": "r²SCAN", "starting_structure": "a calculated one from the Materials Project"}, "ground_state": {"method": "r²SCAN", "program": "dft", "energy_above_hull_meV_per_atom": 0, "magnetic_order": "antiferromagnetic"}, "notes_on_the_results": {"notes": ["The anisotropy is not settled, since the spins' response to spin–orbit coupling could not be solved.", "The remaining notes are on the crystal's structure and ground state.", "Learned potentials relaxed some other structures of this formula and put them higher, and DFT didn't calculate them, so one may still be lower."]}, "run_times": {"this_calculation": ["r²SCAN single point with force-theorem magnetic anisotropy, stopped by an error (20 atoms, 108 k-points, spin-polarised): 3.0 min on 16 vCPUs (AMD EPYC)."]}}